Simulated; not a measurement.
{"molecule": "nBuNH2", "what": "How butylamine ionises, takes up an electron and breaks into ions, in the gas", "formula": "C4H11N", "smiles": "CCCCN", "about": "Each species is calculated as one molecule in vacuum, in its lowest form found. Molecules are chosen to fill series, and some have never been made.", "series": ["The ions of the primary amines RNH2, in the gas", "Ions by the loss of CH2NH2 from the primary amines RNH2, in the gas", "Ions by the loss of NH2 from the primary amines RNH2, in the gas", "Ions by the loss of H from the primary amines RNH2, in the gas"], "method": {"program": "PySCF 2.15.1, with density fitting. Our own code converges most of its orbitals, by direct minimisation, moves the atoms, and does some of its sums in a faster order.", "structures": "Relaxed in ωB97X-D3(BJ) and def2-TZVP (def2-SVP on C and H past 12 atoms), with core potentials beyond Kr, and with diffuse s and p functions for an anion. Differences of its forces gave the harmonic vibrations. Hirshfeld's charges and spins rest on spherical, spin-restricted Hartree–Fock atoms in their ground configurations, with fractional fillings.", "search": "A neutral's shapes, conformers and spins were searched with the learned potential OrbMol-v2, and then with DFT. Each ion was relaxed in its likely spins, first in def2-SVP, from the neutral's structure, from forms that the potential proposed and, with up to 8 atoms, from stretched and bent ones. It's the lowest form that any start reached, even if its bonds changed. Other isomers weren't searched for, and may lie lower.", "energies": "Differences of single points on those structures, with all electrons and scalar relativity (X2C), in x2c-TZVPPall with diffuse s, p and d functions (on H, x2c-TZVPall with a diffuse s). Each electronic state is the lowest found in ωB97X-D3(BJ), and the other methods start from it. Open shells are unrestricted, and so is a singlet where that was found to lower it. The main method is ωB97M-V, whose VV10 term is added after convergence, and B2GP-PLYP is a double hybrid. Each species has the spin that is lowest in ωB97M-V, unless all three other functionals put another lower. PBE0, and r²SCAN more so, tend to spread a hole or an extra electron too widely, which makes such ions too stable. An anion counts only if it holds its electron, in ωB97M-V and at its own structure, since the energy of one that doesn't depends on the basis.", "CCSD(T)": "On BHandHLYP's determinant of the same state, in x2c-QZVPPall with diffuse s to f functions (on H, x2c-TZVPPall with diffuse s and p). The empty orbitals are cut to the natural ones with fillings over about 10⁻⁴, and MP2 adds the rest. The valence is correlated, with the outer core of groups 1 to 12 and the filled d shell of groups 13 and 14. It isn't extrapolated to a complete basis.", "shared_terms": "Every method's value includes the same spin–orbit shift, from two-component X2C with Boettger's screening, in a split-valence basis, with 30% exact and 70% non-collinear Slater exchange, whose spin part is scaled where a transition metal's spin would otherwise change. In tests that scaling itself lowered a state by up to 0.14 eV (2% of an ionisation energy), and which states had it isn't recorded. The shift can also miss much of a degenerate level's lowering, which matters most in small radicals of heavy metals. Adiabatic values and thresholds are for 0 K, with the same unscaled zero-point energies. Vertical ones have none. An affinity is positive where the anion lies below the neutral.", "neutrals_whose_search_was_refined_in_PBE0-D3(BJ)_in_dft": ["nPr", "nBu", "NH2", "C2H5"]}, "checks_against_measurements": ["On 58 measured vertical ionisation energies of main-group molecules (all closed-shell, and mostly halides, hydrides and organics), ωB97M-V is off by a mean of 0.14 eV (1.3%), which passes the limit of 3% that was set beforehand, as do its trends. Its mean signed error is -0.7%, and its largest is 0.64 eV. Its differences between related molecules are 8% off, and 123 of the 123 that are clearly not zero have the right sign. The other methods' mean errors are PBE0-D3(BJ) 2.6% on 58, r²SCAN-D4 3.9% on 58, B2GP-PLYP-D3(BJ) 1.5% on 58, CCSD(T) 0.8% on 57.", "On 34 measured adiabatic ionisation energies of main-group molecules (mostly small hydrides, halides and alkyls, and none of Ga, In, Sn or Zn), ωB97M-V is off by a mean of 0.16 eV (1.6%), which passes the limit of 3% that was set beforehand, as do its trends. Its mean signed error is -1.5%, and its largest is 0.49 eV. Its differences between related molecules are 6% off, and 62 of the 63 that are clearly not zero have the right sign. The other methods' mean errors are PBE0-D3(BJ) 2.0% on 52, r²SCAN-D4 2.6% on 52, B2GP-PLYP-D3(BJ) 1.4% on 52, CCSD(T) 0.7% on 52. Cases that ωB97M-V was probably fitted to don't count for it.", "On 16 measured thresholds of dissociative ionisation (of halomethanes, three hydrides and three carbonyls), ωB97M-V is off by a mean of 0.25 eV (2.1%), which passes the limit of 3% that was set beforehand, as do its trends. Its mean signed error is -2.1%, and its largest is 0.86 eV. Its differences between related molecules are 8% off, and 20 of the 21 that are clearly not zero have the right sign. The other methods' mean errors are PBE0-D3(BJ) 0.8% on 16, r²SCAN-D4 2.1% on 16, B2GP-PLYP-D3(BJ) 4.0% on 16, CCSD(T) 1.0% on 14.", "Vertical affinities and the other thresholds have no check of their own."], "check_of_the_search": "120 of these molecules, of up to 25 atoms, were drawn at random and calculated again from other starts, with twice the search. Of 63 main-group ones, 59 kept their ionisation energies and adiabatic affinity within 0.05 eV (about 0.5% of an ionisation energy), and in 1 a value changed by over 0.2 eV or only one search found the ion. Of 57 with a transition metal, 54 kept their ionisation energies and adiabatic affinity within 0.05 eV (about 0.5% of an ionisation energy), and in none a value changed by over 0.2 eV or only one search found the ion.", "check_in_a_second_code": "Psi4 1.11 repeated ωB97M-V's single points for 56 small molecules drawn at random, from its own first guess and with no search for the electronic state. Of 99 adiabatic ionisation energies and affinities, 88 agree within 0.02 eV (about 0.2% of an ionisation energy, or 1% of an affinity), and 9 differ by over 0.1 eV. In 8 of those Psi4's total energies are the higher, as they would be if it stopped in a higher state. The median difference is 0.3 meV. ", "ionisation": {"vertical_ionisation_energy": {"eV": {"ωB97M-V": 9.29, "PBE0-D3(BJ)": 9.05, "r²SCAN-D4": 8.88, "B2GP-PLYP-D3(BJ)": 9.25, "CCSD(T)": 9.35}, "agreement": "They agree on its sign, and span 0.47 eV (5% of ωB97M-V's).", "of_which_eV": {"spin–orbit": 0.0}}, "adiabatic_ionisation_energy": {"eV": {"ωB97M-V": 8.55, "PBE0-D3(BJ)": 8.35, "r²SCAN-D4": 8.21, "B2GP-PLYP-D3(BJ)": 8.56, "CCSD(T)": 8.67}, "agreement": "They agree on its sign, and span 0.46 eV (5% of ωB97M-V's).", "of_which_eV": {"zero-point": -0.06, "spin–orbit": 0.0}}, "the_ion's_relaxation_from_the_neutral's_structure_in_ωB97M-V_eV": -0.68, "the_orbital_that_is_emptied_in_ωB97M-V": {"percent_on": {"N 2p": 70, "C 2p": 19, "N 2s": 5, "H 1s": 4}, "rms_radius_Å": 1.6, "without_that_electron_it_is_a": "doublet"}}, "attachment": {"notes": ["At the neutral's structure, nBuNH2⁻ isn't bound in these calculations, so no vertical affinity is given.", "No form of nBuNH2⁻ was found that holds its electron and lies less than 1 eV above nBuNH2, in ωB97X-D3(BJ) and without zero-point energy."]}, "breaking": {"a_threshold_is": "The least energy that an electron has to bring, for two parts at rest in their lowest forms. An ion can appear later than that, since no barrier or rate of breaking is calculated, and attachment happens only at the molecule's resonances, which aren't calculated either. A negative threshold means that the step gives out energy. To break a bond into neutrals or an ion pair, an electron usually has to excite the molecule first, which can take several eV more than the energy given. Only the breaks that are listed were calculated, and another, such as one within a ligand or the loss of H2 or HX, may need less.", "breaks": [{"parts": [{"species": "nPr", "name": "propyl radical", "spins": {"nPr": "doublet", "nPr⁺": "singlet", "nPr⁻": "singlet"}, "in_ωB97M-V_eV": {"adiabatic ionisation energy, to nPr⁺ (rearranged)": 7.09, "adiabatic electron affinity": -0.07}, "notes": ["nPr⁺ has 1 stretched or broken C–H bond (1.97 Å) and 1 new C–H contact at a bonding distance (1.12 Å).", "In the search's def2-SVP, the lowest form with the neutral's bonds is a singlet 0.4 eV higher, which may not be a minimum."]}, {"species": "CH2NH2", "name": "aminomethyl radical", "spins": {"CH2NH2": "doublet", "CH2NH2⁺": "singlet", "CH2NH2⁻": "singlet"}, "in_ωB97M-V_eV": {"adiabatic ionisation energy": 6.24, "adiabatic electron affinity": -0.55}}], "thresholds": [{"bond dissociation energy at 0 K": "nBuNH2 → nPr + CH2NH2", "eV": {"ωB97M-V": 3.41, "PBE0-D3(BJ)": 3.28, "r²SCAN-D4": 3.05, "B2GP-PLYP-D3(BJ)": 3.32, "CCSD(T)": 3.47}, "agreement": "They agree on its sign, and span 0.42 eV (12% of ωB97M-V's).", "of_which_eV": {"zero-point": -0.32, "spin–orbit": 0.0}}, {"dissociative ionisation": "e⁻ + nBuNH2 → nPr⁺ (rearranged) + CH2NH2 + 2 e⁻", "eV": {"ωB97M-V": 10.5, "PBE0-D3(BJ)": 10.49, "r²SCAN-D4": 10.3, "B2GP-PLYP-D3(BJ)": 10.51, "CCSD(T)": 10.75}, "agreement": "They agree on its sign, and span 0.45 eV (4% of ωB97M-V's).", "of_which_eV": {"zero-point": -0.31, "spin–orbit": 0.0}, "dissociation_energy_of_nBuNH2⁺_into_these_in_ωB97M-V_eV": 1.95}, {"dissociative ionisation": "e⁻ + nBuNH2 → nPr + CH2NH2⁺ + 2 e⁻", "eV": {"ωB97M-V": 9.65, "PBE0-D3(BJ)": 9.67, "r²SCAN-D4": 9.51, "B2GP-PLYP-D3(BJ)": 9.57, "CCSD(T)": 9.69}, "agreement": "They agree on its sign, and span 0.18 eV (2% of ωB97M-V's).", "of_which_eV": {"zero-point": -0.21, "spin–orbit": 0.0}, "dissociation_energy_of_nBuNH2⁺_into_these_in_ωB97M-V_eV": 1.1}, {"dissociative attachment": "e⁻ + nBuNH2 → nPr⁻ + CH2NH2", "eV": {"ωB97M-V": 3.49, "PBE0-D3(BJ)": 3.47, "r²SCAN-D4": 3.26, "B2GP-PLYP-D3(BJ)": 3.46, "CCSD(T)": 3.49}, "agreement": "They agree on its sign, and span 0.23 eV (7% of ωB97M-V's).", "of_which_eV": {"zero-point": -0.36, "spin–orbit": 0.0}}, {"dissociative attachment": "e⁻ + nBuNH2 → nPr + CH2NH2⁻", "eV": {"ωB97M-V": 3.96, "PBE0-D3(BJ)": 3.99, "r²SCAN-D4": 3.78, "B2GP-PLYP-D3(BJ)": 3.96, "CCSD(T)": 3.96}, "agreement": "They agree on its sign, and span 0.21 eV (5% of ωB97M-V's).", "of_which_eV": {"zero-point": -0.38, "spin–orbit": 0.0}}, {"ion pair": "e⁻ + nBuNH2 → nPr⁻ + CH2NH2⁺ + e⁻", "eV": {"ωB97M-V": 9.72, "PBE0-D3(BJ)": 9.86, "r²SCAN-D4": 9.72, "B2GP-PLYP-D3(BJ)": 9.71, "CCSD(T)": 9.71}, "agreement": "They agree on its sign, and span 0.15 eV (2% of ωB97M-V's).", "of_which_eV": {"zero-point": -0.25, "spin–orbit": 0.0}}]}, {"parts": [{"species": "nBu", "name": "butyl radical", "spins": {"nBu": "doublet", "nBu⁺": "singlet", "nBu⁻": "singlet"}, "in_ωB97M-V_eV": {"adiabatic ionisation energy, to nBu⁺ (rearranged)": 6.95, "adiabatic electron affinity": -0.03}, "notes": ["nBu⁺ has 1 stretched or broken C–H bond (2.02 Å) and 1 new C–H contact at a bonding distance (1.11 Å)."]}, {"species": "NH2", "name": "amino radical", "spins": {"NH2": "doublet", "NH2⁺": "triplet", "NH2⁻": "singlet"}, "in_ωB97M-V_eV": {"adiabatic ionisation energy": 11.11, "adiabatic electron affinity": 0.67}}], "thresholds": [{"bond dissociation energy at 0 K": "nBuNH2 → nBu + NH2", "eV": {"ωB97M-V": 3.61, "PBE0-D3(BJ)": 3.5, "r²SCAN-D4": 3.25, "B2GP-PLYP-D3(BJ)": 3.51, "CCSD(T)": 3.59}, "agreement": "They agree on its sign, and span 0.36 eV (10% of ωB97M-V's).", "of_which_eV": {"zero-point": -0.39, "spin–orbit": 0.0}}, {"dissociative ionisation": "e⁻ + nBuNH2 → nBu⁺ (rearranged) + NH2 + 2 e⁻", "eV": {"ωB97M-V": 10.56, "PBE0-D3(BJ)": 10.54, "r²SCAN-D4": 10.35, "B2GP-PLYP-D3(BJ)": 10.55, "CCSD(T)": 10.72}, "agreement": "They agree on its sign, and span 0.37 eV (4% of ωB97M-V's).", "of_which_eV": {"zero-point": -0.39, "spin–orbit": 0.0}, "dissociation_energy_of_nBuNH2⁺_into_these_in_ωB97M-V_eV": 2.01}, {"dissociative ionisation": "e⁻ + nBuNH2 → nBu + NH2⁺ + 2 e⁻", "eV": {"ωB97M-V": 14.72, "PBE0-D3(BJ)": 14.6, "r²SCAN-D4": 14.33, "B2GP-PLYP-D3(BJ)": 14.59, "CCSD(T)": 14.71}, "agreement": "They agree on its sign, and span 0.39 eV (3% of ωB97M-V's).", "of_which_eV": {"zero-point": -0.45, "spin–orbit": 0.0}, "dissociation_energy_of_nBuNH2⁺_into_these_in_ωB97M-V_eV": 6.17}, {"dissociative attachment": "e⁻ + nBuNH2 → nBu⁻ + NH2", "eV": {"ωB97M-V": 3.64, "PBE0-D3(BJ)": 3.67, "r²SCAN-D4": 3.44, "B2GP-PLYP-D3(BJ)": 3.62, "CCSD(T)": 3.57}, "agreement": "They agree on its sign, and span 0.23 eV (6% of ωB97M-V's).", "of_which_eV": {"zero-point": -0.42, "spin–orbit": 0.0}}, {"dissociative attachment": "e⁻ + nBuNH2 → nBu + NH2⁻", "eV": {"ωB97M-V": 2.94, "PBE0-D3(BJ)": 2.96, "r²SCAN-D4": 2.72, "B2GP-PLYP-D3(BJ)": 2.86, "CCSD(T)": 2.86}, "agreement": "They agree on its sign, and span 0.24 eV (8% of ωB97M-V's).", "of_which_eV": {"zero-point": -0.4, "spin–orbit": 0.0}}, {"ion pair": "e⁻ + nBuNH2 → nBu⁺ (rearranged) + NH2⁻ + e⁻", "eV": {"ωB97M-V": 9.89, "PBE0-D3(BJ)": 10.0, "r²SCAN-D4": 9.82, "B2GP-PLYP-D3(BJ)": 9.9, "CCSD(T)": 10.0}, "agreement": "They agree on its sign, and span 0.18 eV (2% of ωB97M-V's).", "of_which_eV": {"zero-point": -0.4, "spin–orbit": 0.0}}]}, {"parts": [{"species": "CH3CH2CH2CH2NH", "spins": {"CH3CH2CH2CH2NH": "doublet", "CH3CH2CH2CH2NH⁺": "singlet", "CH3CH2CH2CH2NH⁻": "singlet"}, "in_ωB97M-V_eV": {"adiabatic ionisation energy, to CH3CH2CH2CH2NH⁺ (rearranged)": 5.12, "adiabatic electron affinity": 0.61}, "notes": ["CH3CH2CH2CH2NH⁺ has 1 stretched or broken C–H bond (2.01 Å) and 1 new N–H contact at a bonding distance (1.02 Å).", "In the search's def2-SVP, the lowest form with the neutral's bonds is a triplet 4.3 eV higher, which may not be a minimum."]}, {"species": "H", "name": "hydrogen atom", "spins": {"H": "doublet", "H⁺": "singlet", "H⁻": "singlet"}, "in_ωB97M-V_eV": {"adiabatic ionisation energy": 13.45, "adiabatic electron affinity": 0.76}}], "thresholds": [{"bond dissociation energy at 0 K": "nBuNH2 → CH3CH2CH2CH2NH + H", "eV": {"ωB97M-V": 4.18, "PBE0-D3(BJ)": 4.04, "r²SCAN-D4": 3.97, "B2GP-PLYP-D3(BJ)": 4.12, "CCSD(T)": 4.21}, "agreement": "They agree on its sign, and span 0.24 eV (6% of ωB97M-V's).", "of_which_eV": {"zero-point": -0.4, "spin–orbit": 0.0}}, {"dissociative ionisation": "e⁻ + nBuNH2 → CH3CH2CH2CH2NH⁺ (rearranged) + H + 2 e⁻", "eV": {"ωB97M-V": 9.3, "PBE0-D3(BJ)": 9.24, "r²SCAN-D4": 9.25, "B2GP-PLYP-D3(BJ)": 9.26, "CCSD(T)": 9.41}, "agreement": "They agree on its sign, and span 0.17 eV (2% of ωB97M-V's).", "of_which_eV": {"zero-point": -0.28, "spin–orbit": 0.0}, "dissociation_energy_of_nBuNH2⁺_into_these_in_ωB97M-V_eV": 0.75}, {"dissociative ionisation": "e⁻ + nBuNH2 → CH3CH2CH2CH2NH + H⁺ + 2 e⁻", "eV": {"ωB97M-V": 17.63, "PBE0-D3(BJ)": 17.68, "r²SCAN-D4": 17.57, "B2GP-PLYP-D3(BJ)": 17.69, "CCSD(T)": 17.81}, "agreement": "They agree on its sign, and span 0.24 eV (1% of ωB97M-V's).", "of_which_eV": {"zero-point": -0.4, "spin–orbit": 0.0}, "dissociation_energy_of_nBuNH2⁺_into_these_in_ωB97M-V_eV": 9.08}, {"dissociative attachment": "e⁻ + nBuNH2 → CH3CH2CH2CH2NH⁻ + H", "eV": {"ωB97M-V": 3.57, "PBE0-D3(BJ)": 3.57, "r²SCAN-D4": 3.49, "B2GP-PLYP-D3(BJ)": 3.54, "CCSD(T)": 3.54}, "agreement": "They agree on its sign, and span 0.08 eV (2% of ωB97M-V's).", "of_which_eV": {"zero-point": -0.45, "spin–orbit": 0.0}}, {"dissociative attachment": "e⁻ + nBuNH2 → CH3CH2CH2CH2NH + H⁻", "eV": {"ωB97M-V": 3.42, "PBE0-D3(BJ)": 3.46, "r²SCAN-D4": 3.29, "B2GP-PLYP-D3(BJ)": 3.61, "CCSD(T)": 3.49}, "agreement": "They agree on its sign, and span 0.32 eV (9% of ωB97M-V's).", "of_which_eV": {"zero-point": -0.4, "spin–orbit": 0.0}}, {"ion pair": "e⁻ + nBuNH2 → CH3CH2CH2CH2NH⁺ (rearranged) + H⁻ + e⁻", "eV": {"ωB97M-V": 8.54, "PBE0-D3(BJ)": 8.66, "r²SCAN-D4": 8.57, "B2GP-PLYP-D3(BJ)": 8.75, "CCSD(T)": 8.68}, "agreement": "They agree on its sign, and span 0.21 eV (2% of ωB97M-V's).", "of_which_eV": {"zero-point": -0.28, "spin–orbit": 0.0}}]}, {"parts": [{"species": "CH3CH2CH2CHNH2", "spins": {"CH3CH2CH2CHNH2": "doublet", "CH3CH2CH2CHNH2⁺": "singlet", "CH3CH2CH2CHNH2⁻": "singlet"}, "in_ωB97M-V_eV": {"adiabatic ionisation energy": 5.44, "adiabatic electron affinity": -0.33}}, {"species": "H", "name": "hydrogen atom", "spins": {"H": "doublet", "H⁺": "singlet", "H⁻": "singlet"}, "in_ωB97M-V_eV": {"adiabatic ionisation energy": 13.45, "adiabatic electron affinity": 0.76}}], "thresholds": [{"bond dissociation energy at 0 K": "nBuNH2 → CH3CH2CH2CHNH2 + H", "eV": {"ωB97M-V": 3.86, "PBE0-D3(BJ)": 3.71, "r²SCAN-D4": 3.66, "B2GP-PLYP-D3(BJ)": 3.8, "CCSD(T)": 3.92}, "agreement": "They agree on its sign, and span 0.26 eV (7% of ωB97M-V's).", "of_which_eV": {"zero-point": -0.38, "spin–orbit": 0.0}}, {"dissociative ionisation": "e⁻ + nBuNH2 → CH3CH2CH2CHNH2⁺ + H + 2 e⁻", "eV": {"ωB97M-V": 9.3, "PBE0-D3(BJ)": 9.25, "r²SCAN-D4": 9.25, "B2GP-PLYP-D3(BJ)": 9.26, "CCSD(T)": 9.41}, "agreement": "They agree on its sign, and span 0.16 eV (2% of ωB97M-V's).", "of_which_eV": {"zero-point": -0.28, "spin–orbit": 0.0}, "dissociation_energy_of_nBuNH2⁺_into_these_in_ωB97M-V_eV": 0.75}, {"dissociative ionisation": "e⁻ + nBuNH2 → CH3CH2CH2CHNH2 + H⁺ + 2 e⁻", "eV": {"ωB97M-V": 17.32, "PBE0-D3(BJ)": 17.35, "r²SCAN-D4": 17.26, "B2GP-PLYP-D3(BJ)": 17.37, "CCSD(T)": 17.52}, "agreement": "They agree on its sign, and span 0.26 eV (2% of ωB97M-V's).", "of_which_eV": {"zero-point": -0.38, "spin–orbit": 0.0}, "dissociation_energy_of_nBuNH2⁺_into_these_in_ωB97M-V_eV": 8.77}, {"dissociative attachment": "e⁻ + nBuNH2 → CH3CH2CH2CHNH2⁻ + H", "eV": {"ωB97M-V": 4.19, "PBE0-D3(BJ)": 4.17, "r²SCAN-D4": 4.1, "B2GP-PLYP-D3(BJ)": 4.18, "CCSD(T)": 4.17}, "agreement": "They agree on its sign, and span 0.09 eV (2% of ωB97M-V's).", "of_which_eV": {"zero-point": -0.46, "spin–orbit": 0.0}}, {"dissociative attachment": "e⁻ + nBuNH2 → CH3CH2CH2CHNH2 + H⁻", "eV": {"ωB97M-V": 3.1, "PBE0-D3(BJ)": 3.13, "r²SCAN-D4": 2.98, "B2GP-PLYP-D3(BJ)": 3.29, "CCSD(T)": 3.19}, "agreement": "They agree on its sign, and span 0.31 eV (10% of ωB97M-V's).", "of_which_eV": {"zero-point": -0.38, "spin–orbit": 0.0}}, {"ion pair": "e⁻ + nBuNH2 → CH3CH2CH2CHNH2⁺ + H⁻ + e⁻", "eV": {"ωB97M-V": 8.54, "PBE0-D3(BJ)": 8.66, "r²SCAN-D4": 8.57, "B2GP-PLYP-D3(BJ)": 8.75, "CCSD(T)": 8.68}, "agreement": "They agree on its sign, and span 0.21 eV (2% of ωB97M-V's).", "of_which_eV": {"zero-point": -0.28, "spin–orbit": 0.0}}]}, {"parts": [{"species": "NH2CH2CH2", "spins": {"NH2CH2CH2": "doublet", "NH2CH2CH2⁺": "singlet", "NH2CH2CH2⁻": "singlet"}, "in_ωB97M-V_eV": {"adiabatic ionisation energy, to NH2CH2CH2⁺ (rearranged)": 5.17, "adiabatic electron affinity": 0.25}, "notes": ["NH2CH2CH2⁺ has 1 stretched or broken C–H bond (2.09 Å) and 1 new C–H contact at a bonding distance (1.10 Å).", "In the search's def2-SVP, the lowest form with the neutral's bonds is a triplet 3.8 eV higher, which may not be a minimum."]}, {"species": "C2H5", "name": "ethyl radical", "spins": {"C2H5": "doublet", "C2H5⁺": "singlet", "C2H5⁻": "singlet"}, "in_ωB97M-V_eV": {"adiabatic ionisation energy": 7.99, "adiabatic electron affinity": -0.24}}], "thresholds": [{"bond dissociation energy at 0 K": "nBuNH2 → NH2CH2CH2 + C2H5", "eV": {"ωB97M-V": 3.72, "PBE0-D3(BJ)": 3.59, "r²SCAN-D4": 3.32, "B2GP-PLYP-D3(BJ)": 3.62, "CCSD(T)": 3.74}, "agreement": "They agree on its sign, and span 0.42 eV (11% of ωB97M-V's).", "of_which_eV": {"zero-point": -0.35, "spin–orbit": 0.0}}, {"dissociative ionisation": "e⁻ + nBuNH2 → NH2CH2CH2⁺ (rearranged) + C2H5 + 2 e⁻", "eV": {"ωB97M-V": 8.9, "PBE0-D3(BJ)": 8.87, "r²SCAN-D4": 8.67, "B2GP-PLYP-D3(BJ)": 8.83, "CCSD(T)": 9.0}, "agreement": "They agree on its sign, and span 0.33 eV (4% of ωB97M-V's).", "of_which_eV": {"zero-point": -0.23, "spin–orbit": 0.0}, "dissociation_energy_of_nBuNH2⁺_into_these_in_ωB97M-V_eV": 0.35}, {"dissociative ionisation": "e⁻ + nBuNH2 → NH2CH2CH2 + C2H5⁺ + 2 e⁻", "eV": {"ωB97M-V": 11.72, "PBE0-D3(BJ)": 11.75, "r²SCAN-D4": 11.61, "B2GP-PLYP-D3(BJ)": 11.71, "CCSD(T)": 11.83}, "agreement": "They agree on its sign, and span 0.22 eV (2% of ωB97M-V's).", "of_which_eV": {"zero-point": -0.31, "spin–orbit": 0.0}, "dissociation_energy_of_nBuNH2⁺_into_these_in_ωB97M-V_eV": 3.17}, {"dissociative attachment": "e⁻ + nBuNH2 → NH2CH2CH2⁻ + C2H5", "eV": {"ωB97M-V": 3.47, "PBE0-D3(BJ)": 3.47, "r²SCAN-D4": 3.24, "B2GP-PLYP-D3(BJ)": 3.44, "CCSD(T)": 3.45}, "agreement": "They agree on its sign, and span 0.23 eV (7% of ωB97M-V's).", "of_which_eV": {"zero-point": -0.39, "spin–orbit": 0.0}}, {"dissociative attachment": "e⁻ + nBuNH2 → NH2CH2CH2 + C2H5⁻", "eV": {"ωB97M-V": 3.97, "PBE0-D3(BJ)": 3.98, "r²SCAN-D4": 3.76, "B2GP-PLYP-D3(BJ)": 3.96, "CCSD(T)": 3.97}, "agreement": "They agree on its sign, and span 0.22 eV (6% of ωB97M-V's).", "of_which_eV": {"zero-point": -0.39, "spin–orbit": 0.0}}, {"ion pair": "e⁻ + nBuNH2 → NH2CH2CH2⁺ (rearranged) + C2H5⁻ + e⁻", "eV": {"ωB97M-V": 9.14, "PBE0-D3(BJ)": 9.26, "r²SCAN-D4": 9.11, "B2GP-PLYP-D3(BJ)": 9.17, "CCSD(T)": 9.23}, "agreement": "They agree on its sign, and span 0.15 eV (2% of ωB97M-V's).", "of_which_eV": {"zero-point": -0.26, "spin–orbit": 0.0}}]}], "notes": ["In ωB97M-V the lowest dissociative ionisation here is e⁻ + nBuNH2 → NH2CH2CH2⁺ (rearranged) + C2H5 + 2 e⁻, at 8.90 eV. It's the lowest in the other methods too.", "Of the thresholds given, the lowest whose ion keeps its own bonds is e⁻ + nBuNH2 → CH3CH2CH2CHNH2⁺ + H + 2 e⁻, at 9.30 eV.", "In ωB97M-V the lowest dissociative attachment here is e⁻ + nBuNH2 → nBu + NH2⁻, at 2.94 eV. It's the lowest in the other methods too."]}, "structures": [{"species": "nBuNH2", "spin": "singlet", "starts_relaxed": {"by the learned potential": 32, "by DFT": 3}, "in_ωB97X-D3(BJ)": {"parts": [{"part": "CH3", "count": 1, "distances_Å": {"C–H": [1.101, 1.103, 1.103]}, "Hirshfeld_charge_e": 0.0}, {"part": "CH2", "count": 2, "distances_Å": {"C–C": 1.528, "C–H": [1.105, 1.105]}, "Hirshfeld_charge_e": 0.0}, {"part": "CH2", "count": 1, "distances_Å": {"C–C": 1.531, "C–H": [1.104, 1.104]}, "Hirshfeld_charge_e": 0.06}, {"part": "NH2", "count": 1, "distances_Å": {"C–N": 1.463, "N–H": [1.014, 1.014]}, "Hirshfeld_charge_e": -0.05}], "zero_point_energy_eV": 4.105, "atoms_Å": "C 0.000 0.000 0.000; C -1.404 -0.590 0.116; C -2.501 0.362 -0.363; C -3.909 -0.227 -0.248; N -5.002 0.639 -0.691; H 0.237 0.259 -1.045; H 0.094 0.922 0.598; H 0.768 -0.707 0.352; H -1.461 -1.529 -0.464; H -1.602 -0.872 1.166; H -2.311 0.643 -1.416; H -2.453 1.302 0.218; H -3.963 -1.165 -0.827; H -4.104 -0.509 0.802; H -5.005 1.503 -0.160; H -4.875 0.898 -1.664"}}, {"species": "nBuNH2⁺", "spin": "doublet", "⟨S²⟩_in_ωB97M-V": 0.75, "starts_relaxed": {"by the learned potential": 60, "by DFT": 3}, "in_ωB97X-D3(BJ)": {"parts": [{"part": "CH3", "count": 1, "distances_Å": {"C–H": [1.101, 1.102, 1.11]}, "Hirshfeld_charge_e": 0.06, "Hirshfeld_spin": 0.05}, {"part": "CH2", "count": 1, "distances_Å": {"C–C": 1.522, "C–H": [1.103, 1.104]}, "Hirshfeld_charge_e": 0.07, "Hirshfeld_spin": 0.03}, {"part": "CH2", "count": 1, "distances_Å": {"C–C": 1.528, "C–H": [1.1, 1.104]}, "Hirshfeld_charge_e": 0.11, "Hirshfeld_spin": 0.07}, {"part": "CH2", "count": 1, "distances_Å": {"C–C": 1.554, "C–H": [1.098, 1.117]}, "Hirshfeld_charge_e": 0.25, "Hirshfeld_spin": 0.16}, {"part": "NH2", "count": 1, "distances_Å": {"C–N": 1.414, "N–H": [1.019, 1.02]}, "Hirshfeld_charge_e": 0.51, "Hirshfeld_spin": 0.69}], "zero_point_energy_eV": 4.042, "atoms_Å": "C 0.000 0.000 0.000; C 0.063 1.281 0.819; C 1.285 2.153 0.531; C 2.615 1.468 0.951; N 2.945 0.363 0.132; H 0.828 -0.696 0.248; H 0.027 0.201 -1.083; H -0.921 -0.565 0.210; H 0.011 1.055 1.898; H -0.823 1.900 0.598; H 1.341 2.423 -0.537; H 1.243 3.097 1.096; H 2.634 1.160 2.005; H 3.418 2.226 0.786; H 3.250 -0.530 0.513; H 2.920 0.446 -0.884"}}], "run_times": ["search over shapes, conformers and spins, with the learned potential OrbMol-v2, 5 runs (6 to 16 atoms): 18 to 46 s each on 4 vCPUs (AMD EPYC).", "ωB97X-D3(BJ) relaxations of a neutral species, with its vibrations, and its single points in four functionals and with spin–orbit coupling, and its ions at that structure, its Hartree–Fock orbitals and its dipole in small fields, in PySCF, 10 runs (1 to 16 atoms): 6 to 883 s each on 4 vCPUs (AMD EPYC).", "CCSD(T) in a quadruple-zeta basis, in PySCF, 17 runs (13 to 16 atoms): 53 to 1,076 s each on 8 vCPUs (AMD EPYC).", "search over the ions' shapes, conformers and spins, with the learned potential OrbMol-v2, 9 runs (3 to 16 atoms): 16 to 184 s each on 4 vCPUs (AMD EPYC).", "ωB97X-D3(BJ) relaxations of a cation, with its vibrations, and its single points in four functionals and with spin–orbit coupling, in PySCF, 10 runs (1 to 16 atoms): 4 to 959 s each on 4 vCPUs (AMD EPYC, Intel Xeon).", "ωB97X-D3(BJ) relaxations of an anion, in PySCF (16 atoms): 61 s on 4 vCPUs (AMD EPYC).", "CCSD(T) in a quadruple-zeta basis, in PySCF, 18 runs (1 to 10 atoms): 4 to 177 s each on 4 vCPUs (AMD EPYC, Intel Xeon).", "ωB97X-D3(BJ) relaxations of an anion, with its vibrations, and its single points in four functionals and with spin–orbit coupling, in PySCF, 9 runs (1 to 15 atoms): 4 to 1,253 s each on 4 vCPUs (AMD EPYC, Intel Xeon)."]}